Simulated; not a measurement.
{"formula": "LiTlO2", "space_group": "I4_1/amd", "property": "electronic permittivity and Born charges", "method": {"name": "HSE06 perturbation theory, with the ions held, on the structure from r²SCAN", "program": "dft", "known_error": "In our tests of HSE06 on 19 crystals without moments, the electronic permittivity was typically 2% from the measured one, and at worst 35% too low."}, "notes": ["The indices and the reflectance, at normal incidence, hold well below the gap and above the vibrations, and the polarisability is by Clausius and Mossotti's relation. A single permittivity is a mean over directions, and the single index and the reflectance follow from the mean electronic permittivity. The principal indices are listed lowest first, and the birefringence is their spread.", "Tensors have x along a and y in the plane of a and b, and a Born tensor is that of the atom at its site's listed position, with a row for each direction of the field.", "The structure's stability wasn't tested in HSE06.", "The values leave out spin–orbit coupling.", "The remaining notes are on the crystal's structure and ground state.", "A real form can lie above another if it is made at high pressure or temperature. DFT can also misrank two forms, as r²SCAN puts rutile above anatase, and hcp Co above bcc."], "caution": "Some of these results are doubtful; see the notes after them.", "structure": {"origin_choice": 2, "cell": {"a": 4.566, "c": 9.166}, "sites": [["Li", "4a", 0, 0.75, 0.125], ["Tl", "4b", 0, 0.25, 0.375], ["O", "8e", 0, 0.25, 0.1301]], "relaxed_in": "r²SCAN", "starting_structure": "a calculated one from the Materials Project"}, "values": {"electronic_permittivity": 5.3, "refractive_index": 2.3, "principal_refractive_indices": [2.237, 2.334, 2.334], "birefringence": 0.097, "reflectance_below_the_gap": 0.155, "electronic_polarisability_Å3_per_formula_unit": 6.72, "electronic_permittivity_tensor": [[5.45, 0, 0], [0, 5.45, 0], [0, 0, 5.0]], "born_charges_e": [{"site": "Li", "mean": 1.18, "tensor": [[1.11, 0, 0], [0, 1.11, 0], [0, 0, 1.34]]}, {"site": "Tl", "mean": 3.68, "tensor": [[3.87, 0, 0], [0, 3.87, 0], [0, 0, 3.29]]}, {"site": "O", "mean": -2.43, "tensor": [[-3.28, 0, 0], [0, -1.69, 0], [0, 0, -2.31]]}]}, "ground_state": {"method": "r²SCAN", "program": "dft", "energy_above_hull_meV_per_atom": 41, "magnetic_order": "none"}, "notes_on_the_results": {"notes": ["Where the gap without exact exchange is narrow or closed, as it is here, HSE06's electronic permittivity can be far off.", "The remaining notes are on the crystal's structure and ground state.", "The crystal lies 41 meV per atom above another structure of this formula, one from our own calculations in space group P4/nmm.", "At its size, the gap in r²SCAN is typically 20 to 40% too narrow, by our tests, and can be under half the real one."]}, "run_times": {"this_property": ["HSE06 single point (8 atoms, 75 k-points): 5 s on 16 vCPUs (AMD EPYC).", "HSE06 DFPT permittivity and Born charges with their ground state (8 atoms, 75 k-points, further k-points of its own for the field's response): 24 s on 16 vCPUs (Intel Xeon).", "Together these used 7.7 vCPU-minutes."]}}